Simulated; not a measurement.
{"formula": "Li4Fe3Sn2V3O16", "space_group": "P1", "property": "orbital make-up of the electronic states", "method": {"name": "r²SCAN+U (U = 2.5 eV on Fe and 1 eV on V), with Löwdin's projections of the states", "program": "our DFT code", "known_error": "In our tests on eleven compounds of Cr to Ni, VASP's U, which acts on other orbitals than our DFT code's, gave the d states 1 to 9 points more of the valence edge, in one made the lowest empty state another band's, and moved the d states' centre up by up to 0.4 eV and the anion's p down by up to 0.6 in the five where those were compared, while another choice of orbitals often changes a share by 10 to 60% of itself."}, "notes": ["Our DFT code projects the states on free atoms' orbitals, made orthogonal by Löwdin's method, and our own script averages over energy, so counts and shares are approximate.", "A shell's centre is the mean energy of the middle 80% of its filled states, over all its element's atoms, and its marks are the means around their 10% and 90% points. Its count includes its share of the bonds, so a formally empty shell has one too.", "What a shell has below the lowest energy that is counted, as in the 2s bands of N, O and F, is left out, so its count can be short.", "Energies are from the valence-band top, and states are counted down to −12 eV, or −17 for Sn 5s. A shell may have gaps between its marks, so its centre is a mean and needn't be a level. Weight in a distant band can pull a mark far out, and the centre too.", "The U lowers the filled states of the shell that it acts on and raises the empty ones, so these figures depend on its size.", "The shares of the highest filled and the lowest empty state are means over any states that are degenerate with them. Those within 0.3 eV can differ, since a flatter band nearby can outweigh that state.", "The rest of the states lies in shells that aren't named, such as most elements' outer s, or in no orbital, as between the atoms. Most metals' empty p shells aren't projected on, so their neighbours' counts and shares take in part of that weight.", "These states are calculated without spin–orbit coupling, which would split Sn 5p.", "The remaining notes are on the crystal's structure and ground state.", "In our tests on oxides, the gap in r²SCAN with a U missed measured ones by 0.5 eV on average, and was about as often too wide as too narrow.", "r²SCAN+U can choose the wrong magnetic order, or give one to a crystal that really has none."], "caution": "The crystal's structure or ground state is in some doubt; see the notes after the results.", "values": {"filled_shells": {"Fe 3d": {"electrons_per_atom": 5.6, "centre_eV": -6.92, "lower_mark_eV": -8.3, "upper_mark_eV": -3.1}, "Sn 5s": {"electrons_per_atom": 0.6, "centre_eV": -7.75, "lower_mark_eV": -8.6, "upper_mark_eV": -4.9}, "Sn 5p": {"electrons_per_atom": 0.9, "centre_eV": -5.37, "lower_mark_eV": -7.0, "upper_mark_eV": -3.3}, "V 3d": {"electrons_per_atom": 3.0, "centre_eV": -3.4, "lower_mark_eV": -6.2, "upper_mark_eV": -0.2}, "O 2p": {"electrons_per_atom": 5.1, "centre_eV": -4.01, "lower_mark_eV": -6.5, "upper_mark_eV": -2.2}}, "shares_within_0.3_eV_of_the_valence_band_top_percent": {"V 3d": 76, "O 2p": 19, "Fe 3d": 3, "the rest": 2}, "shares_within_0.3_eV_of_the_conduction_band_bottom_percent": {"V 3d": 67, "O 2p": 16, "Fe 3d": 14, "the rest": 3}, "shares_of_the_highest_filled_state_percent": {"V 3d": 74, "O 2p": 22, "Fe 3d": 3, "the rest": 1}, "shares_of_the_lowest_empty_state_percent": {"V 3d": 63, "Fe 3d": 18, "O 2p": 15, "the rest": 3}}, "structure": {"cell": {"a": 5.894, "b": 5.924, "c": 9.663, "alpha": 89.82, "beta": 90.11, "gamma": 119.8}, "sites": [["Li", "1a", 0, 0, 0], ["Li", "1a", 0.0016, 0.0016, 0.5016], ["Li", "1a", 0.3201, 0.6678, 0.0992], ["Li", "1a", 0.6527, 0.332, 0.5996], ["Fe", "1a", 0.6536, 0.8262, 0.7822], ["Fe", "1a", 0.8275, 0.1712, 0.2823], ["Fe", "1a", 0.8279, 0.6641, 0.2811], ["Sn", "1a", 0.3305, 0.6666, 0.5022], ["Sn", "1a", 0.6642, 0.3359, 0.0027], ["V", "1a", 0.1658, 0.3418, 0.784], ["V", "1a", 0.1647, 0.8276, 0.7733], ["V", "1a", 0.3389, 0.1732, 0.2745], ["O", "1a", 0.0025, 0.9904, 0.6883], ["O", "1a", 0.0128, 0.0107, 0.1868], ["O", "1a", 0.0263, 0.523, 0.6561], ["O", "1a", 0.1563, 0.3229, 0.3967], ["O", "1a", 0.1578, 0.8384, 0.3941], ["O", "1a", 0.3206, 0.169, 0.8913], ["O", "1a", 0.3152, 0.6896, 0.89], ["O", "1a", 0.4679, 0.9643, 0.6539], ["O", "1a", 0.4727, 0.5164, 0.6564], ["O", "1a", 0.5005, 0.4752, 0.1547], ["O", "1a", 0.5028, 0.0357, 0.1543], ["O", "1a", 0.6305, 0.3196, 0.3877], ["O", "1a", 0.6747, 0.8401, 0.3955], ["O", "1a", 0.8343, 0.6798, 0.8979], ["O", "1a", 0.8385, 0.1671, 0.8936], ["O", "1a", 0.9556, 0.4811, 0.1572]], "relaxed_in": "r²SCAN+U (U = 2.5 eV on Fe and 1 eV on V)", "starting_structure": "a calculated one from the Materials Project"}, "ground_state": {"method": "r²SCAN+U", "program": "our DFT code", "energy_above_hull_meV_per_atom": 42, "magnetic_order": "antiferromagnetic", "kind_of_order_is_decided_in_this_method": false}, "notes_on_the_results": {"notes": ["The remaining notes are on the crystal's structure and ground state.", "The magnetic order is undecided, since the lowest states are too close to rank with confidence.", "The gap depends on the order: in r²SCAN+U and on the same k-points, another state, with a net moment of 9.0 μB per formula unit, has a gap that is 0.12 eV narrower.", "The electrons with a U may settle in several states, and this is the lowest that a search found in this cell."]}, "run_times": {"this_property": ["Our DFT code, r²SCAN+U single point with density of states (56 atoms, 45 k-points, 360-point k-mesh for the density of states, spin-polarised): 54 min on 16 vCPUs (Intel Xeon)."]}}